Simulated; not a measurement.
{"solid": "IrAl", "about": "A candidate conductor for atomic layer deposition. It was relaxed from a database's structure, with no shaking. No other forms were searched, so this needn't be the lowest or the usual one.", "method": "Plane-wave PAW DFT, with no Hubbard U or spin–orbit coupling. rev-vdW-DF2 made the structures, and the other functionals are single points on those. Each energy had a search for lower electronic states, and is extrapolated to no smearing. optB88-vdW is close kin to rev-vdW-DF2, so their agreement shows little, and RPBE has no dispersion, which leaves layered and molecular crystals strained or unbound. Every functional's thermal terms come from rev-vdW-DF2's harmonic phonons (by phonopy), at a fixed volume, with no electronic, magnetic or configurational entropy. Melting, sublimation and other changes of phase are ignored.", "lab_check": "Against 26 measured enthalpies of formation of silicides and aluminides, the mean absolute error was 0.032 eV an atom (5.9% of the mean size) in rev-vdW-DF2, 0.046 (8.6%) in r²SCAN+rVV10, 0.049 (9.1%) in optB88-vdW and 0.026 (4.8%) in RPBE. In rev-vdW-DF2, 226 differences between them of over 0.1 eV an atom (0.29 on average) were 15% off, and 100% had the right sign. So rev-vdW-DF2 met our pass mark (0.07 eV an atom and 15%, with differences under 50% off and 85% right in sign). Other solids weren't checked.", "formation_in_eV_an_atom": {"from": "solid Ir and solid Al", "static_energy": {"rev-vdW-DF2": -0.927, "r²SCAN+rVV10": -1.019, "optB88-vdW": -0.95, "RPBE": -0.92}, "agreement_on_that": "The methods agree on the sign, and range over 0.10 eV an atom, or 10% of their mean.", "enthalpy_at_298_K": {"rev-vdW-DF2": -0.923, "r²SCAN+rVV10": -1.015, "optB88-vdW": -0.946, "RPBE": -0.916}, "free_energy_at_200_°C": {"rev-vdW-DF2": -0.902, "r²SCAN+rVV10": -0.994, "optB88-vdW": -0.925, "RPBE": -0.895}, "free_energy_at_300_°C": {"rev-vdW-DF2": -0.897, "r²SCAN+rVV10": -0.989, "optB88-vdW": -0.921, "RPBE": -0.89}, "free_energy_at_400_°C": {"rev-vdW-DF2": -0.892, "r²SCAN+rVV10": -0.984, "optB88-vdW": -0.916, "RPBE": -0.885}}, "in_rev-vdW-DF2": {"space_group": "Pm-3m (221)", "volume_in_Å³_an_atom": 13.58, "shortest_distances_in_Å": {"Al–Al": 3.006, "Al–Ir": 2.604, "Ir–Ir": 3.006}, "structure": {"cell": {"a_Å": 3.006, "b_Å": 3.006, "c_Å": 3.006, "alpha": 90.0, "beta": 90.0, "gamma": 90.0}, "fractional_positions": "Al 0.0000 0.0000 0.0000; Ir 0.5000 0.5000 0.5000"}, "phonons": {"atoms_in_the_supercell": 70, "highest_in_cm⁻¹_with_no_LO–TO_splitting": 424, "zero_point_energy_in_eV_an_atom": 0.041, "entropy_at_298_K_in_J/K_a_mole_of_formula_units": 55.9}}, "relaxed_in_each_other_functional": {"r²SCAN+rVV10": {"volume_changes_by_percent": -1.9}, "optB88-vdW": {"volume_changes_by_percent": 1.0}, "RPBE": {"volume_changes_by_percent": 2.5}}, "run_times": ["rev-vdW-DF2 relaxation of a crystal (2 atoms): 4 s on 16 vCPUs (AMD EPYC).", "rev-vdW-DF2 single point, with a search for lower electronic states (2 atoms): 8 s on 16 vCPUs (AMD EPYC).", "r²SCAN+rVV10 single point, with a search for lower electronic states (2 atoms): 7 s on 16 vCPUs (AMD EPYC).", "optB88-vdW single point, with a search for lower electronic states (2 atoms): 7 s on 16 vCPUs (AMD EPYC).", "RPBE single point, with a search for lower electronic states (2 atoms): 6 s on 16 vCPUs (AMD EPYC).", "rev-vdW-DF2 forces for phonopy's finite displacements, in the DFT code (70 atoms): 109 s on 16 vCPUs (AMD EPYC).", "r²SCAN+rVV10 relaxation of a crystal (2 atoms): 5 s on 16 vCPUs (AMD EPYC).", "optB88-vdW relaxation of a crystal (2 atoms): 5 s on 16 vCPUs (AMD EPYC).", "RPBE relaxation of a crystal (2 atoms): 5 s on 16 vCPUs (AMD EPYC)."]}